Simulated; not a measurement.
{"material": "amorphous Ta₄₇W₂₀Ti₁₁Te₂₂ oxide", "family": "optical oxide films and glasses", "design": {"base": "Ta", "second": "Te", "second_percent": 22, "third": "Ti", "third_percent": 11, "fourth": "W", "fourth_percent": 20}, "nominal_atomic_percent": {"O": 70.89, "Ta": 13.68, "Te": 6.4, "Ti": 3.2, "W": 5.82}, "method": "One cell of this glass, which learned potentials quenched from the melt and DFT then relaxed. One cell's values scatter about the glass's. Springs kept the hot anions from pairing. So fast a quench leaves more disorder than a real glass has, and the composition may really crystallise or unmix. VASP then calculated the cells in r²SCAN+rVV10 at one k-point, without spin. A cell counts as relaxed if no force is over 0.15 eV/Å. A learned potential proposes how the ions follow a strain or a field, and directions in which it slides are pinned. That can leave one cell's modulus a fifth too high. The moduli are Voigt's averages, an upper bound. Neighbours are counted within 1.32 times the cation's usual distance to its three nearest anions, and their means are over the cations. The mean bond length averages each kind of bond's median. The formation energy is from the elements' crystals and molecules, whose runs had their own cutoff and k-meshes, with no correction. The electrons' responses are plain r²SCAN's. The spectrum is of independent electrons on a finer mesh, with the empty bands raised by HSE06's shift. Tauc's line is fitted where α is 30,000 to 200,000 per cm, and no gap is given where it ends well below the cells' lowest transitions. The index is at 633 nm, from ε∞ in a finite field, with that spectrum's dispersion.", "check_against_measurements": {"summary": "Against measurements on dense films and bulk glasses of oxides and oxynitrides, this method's mean error, and its root-mean-square error in a change, were: density 1% low and 5% (45 cases); Young's modulus 18% low and 21% (29 cases); index 1% high and 3% (34 cases); dielectric constant κ 3% low and 37% (76 cases); Tauc gap 13% low and 23% (31 cases, and 1 with no value). Over amorphous materials of all sorts, they were 1% high and 2% for 50 bond lengths, and 1% high and 13% for 53 coordination numbers. No formation energy or thermal conductivity was compared.", "properties": {"density": {"bar": "met", "least_change_taken_as_resolved": "12%"}, "Young's modulus": {"bar": "missed, with an error in a change of 21% (23% among films), against a bar of 11% and 64% for predicting no change", "least_change_taken_as_resolved": "26%"}, "refractive index": {"bar": "missed, with an error in a change of 4.1% among films, against a bar of 3.5% and 19% for predicting no change", "least_change_taken_as_resolved": "7%"}, "dielectric constant κ": {"bar": "missed, with an error in a change of 37% (45% among films), against a bar of 15% and 90% for predicting no change", "least_change_taken_as_resolved": "57%"}, "Tauc gap": {"bar": "missed, with an error in a change of 23%, against a bar of 9% and 39% for predicting no change", "least_change_taken_as_resolved": "26%"}, "mean bond length": {"bar": "missed, with an error in a change of 2.7% among films, against a bar of 2% and 22% for predicting no change", "least_change_taken_as_resolved": "4%"}, "mean coordination number": {"bar": "missed, with an error in a change of 13% (15% among films), against a bar of 10% and 69% for predicting no change", "least_change_taken_as_resolved": "17%"}}}, "atoms_in_the_cell": {"O": 71, "Ta": 14, "Te": 6, "Ti": 3, "W": 6}, "density_g_per_cm3": 6.322, "youngs_modulus_gpa": 64.686, "mean_coordination": 5.172, "mean_bond_length_angstrom": 1.934, "formation_energy_ev_per_atom": -2.528, "static_dielectric_constant": 19.526, "refractive_index": 2.087, "tauc_gap_ev": 4.042, "bulk_modulus_gpa": 48.271, "shear_modulus_gpa": 25.334, "electronic_dielectric_constant": 4.139, "hse06_gap_between_levels_at_gamma_ev": 4.187, "failures": [], "structure_from_the_learned_potential": {"cubic_cell_side_angstrom": 11.426, "positions_angstrom": {"O": [[4.32, 2.003, 9.204], [8.651, 9.279, 3.516], [2.483, 0.987, 10.706], [10.311, 4.571, 10.883], [4.718, 2.294, 3.595], [10.915, 1.721, 0.184], [7.093, 8.762, 0.165], [7.252, 4.441, 6.548], [4.949, 5.174, 4.948], [0.846, 9.405, 9.053], [2.561, 2.447, 5.997], [0.334, 4.914, 2.025], [9.515, 0.494, 7.583], [8.692, 9.74, 6.097], [11.219, 7.164, 8.19], [3.045, 7.885, 9.468], [0.619, 10.948, 1.046], [9.909, 3.161, 2.733], [9.487, 0.111, 4.434], [8.581, 2.352, 5.618], [4.831, 3.547, 7.124], [10.456, 9.599, 11.16], [3.98, 10.551, 9.33], [7.767, 5.876, 11.021], [2.394, 9.089, 2.505], [11.288, 6.986, 11.08], [11.384, 9.746, 3.506], [4.596, 1.814, 0.7], [6.257, 10.463, 2.394], [1.96, 11.063, 4.738], [8.938, 0.125, 10.505], [7.401, 10.294, 8.338], [9.31, 11.302, 1.722], [9.944, 9.556, 8.407], [10.311, 7.622, 5.043], [4.657, 4.461, 1.905], [7.212, 1.649, 7.542], [3.071, 7.243, 4.6], [6.281, 0.644, 10.168], [0.522, 1.28, 3.05], [1.238, 4.947, 6.926], [4.577, 7.979, 2.166], [1.293, 3.53, 11.291], [3.901, 4.245, 10.532], [8.842, 7.847, 9.668], [6.45, 7.935, 8.857], [2.411, 6.2, 0.474], [4.454, 10.456, 0.468], [5.16, 6.827, 10.959], [8.764, 4.867, 8.55], [7.922, 3.426, 0.661], [8.702, 2.491, 9.341], [3.621, 9.034, 6.935], [11.383, 0.419, 9.587], [4.535, 9.811, 4.302], [7.532, 1.5, 2.698], [1.144, 2.785, 8.578], [0.449, 3.525, 4.67], [11.257, 9.964, 6.183], [4.341, 0.173, 6.333], [0.435, 1.133, 6.597], [7.281, 4.199, 3.487], [1.596, 5.558, 9.642], [2.252, 3.103, 2.428], [6.487, 3.847, 9.548], [7.008, 11.383, 4.88], [1.93, 11.073, 7.74], [5.61, 7.695, 5.796], [3.149, 0.013, 2.477], [4.281, 5.561, 8.553], [10.374, 3.436, 7.045]], "Ta": [[8.514, 3.219, 7.395], [0.765, 3.05, 6.491], [7.789, 0.602, 9.075], [11.284, 10.956, 7.826], [0.676, 5.275, 0.265], [8.569, 4.268, 10.332], [4.403, 0.475, 10.647], [3.49, 6.217, 10.216], [1.277, 11.009, 2.839], [2.519, 0.574, 6.169], [0.999, 1.956, 10.244], [4.405, 9.992, 2.328], [10.794, 8.31, 9.84], [7.875, 10.965, 3.22]], "Te": [[0.131, 5.339, 8.43], [5.213, 9.826, 6.043], [5.886, 3.586, 5.492], [8.28, 8.667, 7.801], [2.907, 7.249, 2.669], [4.143, 6.595, 6.068]], "Ti": [[8.532, 0.549, 5.881], [2.791, 9.472, 8.576], [0.432, 3.144, 2.956]], "W": [[6.876, 7.441, 10.535], [8.165, 3.126, 2.425], [4.027, 2.875, 2.103], [4.825, 3.718, 9.023], [10.34, 11.39, 0.292], [10.122, 9.295, 4.807]]}}, "structure_relaxed_by_dft": {"cubic_cell_side_angstrom": 11.428, "positions_angstrom": {"O": [[4.282, 2.017, 9.227], [8.666, 9.26, 3.527], [2.487, 0.97, 10.738], [10.314, 4.557, 10.904], [4.713, 2.345, 3.589], [10.942, 1.73, 0.209], [7.117, 8.808, 0.108], [7.228, 4.424, 6.562], [4.942, 5.185, 5.008], [0.84, 9.442, 9.037], [2.568, 2.455, 5.954], [0.356, 4.899, 2.035], [9.517, 0.499, 7.588], [8.698, 9.758, 6.101], [11.302, 7.18, 8.195], [3.027, 7.896, 9.455], [0.633, 10.933, 1.045], [9.902, 3.134, 2.693], [9.509, 0.108, 4.42], [8.579, 2.353, 5.598], [4.809, 3.52, 7.132], [10.457, 9.611, 11.141], [3.979, 10.562, 9.345], [7.774, 5.884, 11.021], [2.395, 9.055, 2.486], [11.286, 6.98, 11.067], [11.395, 9.689, 3.516], [4.611, 1.857, 0.692], [6.275, 10.423, 2.409], [1.961, 11.046, 4.741], [8.941, 0.164, 10.521], [7.418, 10.282, 8.359], [9.317, 11.295, 1.719], [9.947, 9.561, 8.404], [10.278, 7.604, 5.122], [4.538, 4.554, 1.932], [7.219, 1.656, 7.531], [3.093, 7.228, 4.582], [6.276, 0.666, 10.142], [0.498, 1.235, 3.064], [1.249, 4.952, 6.938], [4.562, 7.953, 2.158], [1.32, 3.534, 11.289], [3.923, 4.277, 10.573], [8.863, 7.838, 9.65], [6.468, 7.908, 8.821], [2.393, 6.24, 0.462], [4.501, 10.473, 0.481], [5.169, 6.858, 10.95], [8.775, 4.871, 8.551], [7.886, 3.385, 0.615], [8.714, 2.496, 9.327], [3.6, 9.073, 6.926], [11.378, 0.422, 9.612], [4.538, 9.813, 4.315], [7.51, 1.482, 2.708], [1.161, 2.771, 8.571], [0.431, 3.523, 4.653], [11.254, 9.982, 6.184], [4.352, 0.179, 6.339], [0.443, 1.144, 6.597], [7.28, 4.209, 3.42], [1.602, 5.537, 9.641], [2.222, 3.032, 2.404], [6.489, 3.855, 9.553], [7.031, 11.366, 4.883], [1.936, 11.108, 7.752], [5.58, 7.708, 5.817], [3.147, 11.402, 2.474], [4.253, 5.553, 8.548], [10.387, 3.43, 7.032]], "Ta": [[8.53, 3.219, 7.384], [0.779, 3.061, 6.474], [7.807, 0.608, 9.07], [11.299, 10.961, 7.831], [0.666, 5.265, 0.269], [8.567, 4.268, 10.334], [4.416, 0.495, 10.671], [3.494, 6.243, 10.229], [1.279, 10.968, 2.848], [2.526, 0.582, 6.16], [1.016, 1.954, 10.25], [4.413, 9.96, 2.331], [10.8, 8.305, 9.832], [7.887, 10.96, 3.205]], "Te": [[0.153, 5.353, 8.434], [5.201, 9.833, 6.053], [5.852, 3.583, 5.534], [8.297, 8.683, 7.783], [2.9, 7.216, 2.65], [4.113, 6.608, 6.075]], "Ti": [[8.552, 0.549, 5.864], [2.787, 9.496, 8.582], [0.404, 3.094, 2.943]], "W": [[6.893, 7.454, 10.514], [8.15, 3.106, 2.386], [4.005, 2.917, 2.095], [4.81, 3.73, 9.046], [10.366, 11.395, 0.288], [10.117, 9.276, 4.811]]}}, "run_times": ["melt and quench on the learned potential PET-MAD-S 1.6 (with VASP's single points, to correct its pressure), 6 runs (100 to 103 atoms): 7,285 to 11,240 s each on 4 vCPUs (AMD EPYC).", "r²SCAN+rVV10 relaxation in VASP, 6 runs (100 to 103 atoms): 661 to 3,902 s each on 16 vCPUs (AMD EPYC, Intel Xeon).", "r²SCAN response to a field in VASP, 4 runs (100 to 103 atoms): 2,985 to 5,094 s each on 16 vCPUs (AMD EPYC).", "r²SCAN response to a field in VASP (again, by damped steps, as the Born charges had missed their sum rule) (100 atoms): 3,833 s on 16 vCPUs (AMD EPYC).", "r²SCAN+rVV10 force constants in VASP, 4 runs (100 to 103 atoms): 685 to 2,546 s each on 16 vCPUs (AMD EPYC).", "r²SCAN+rVV10 elastic constants in VASP, 6 runs (100 to 103 atoms): 1,175 to 1,677 s each on 16 vCPUs (AMD EPYC, Intel Xeon).", "HSE06 levels in VASP, 4 runs (100 to 103 atoms): 256 to 308 s each on 16 vCPUs (AMD EPYC, Intel Xeon).", "r²SCAN optical spectrum in VASP, 4 runs (100 to 103 atoms): 592 to 1,199 s each on 16 vCPUs (AMD EPYC, Intel Xeon)."]}